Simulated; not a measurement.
{"formula": "Tl3BS3", "space_group": "P2_1/m", "property": "elastic stiffness", "method": {"name": "r²SCAN, from the stresses under strains of about 1% with the atoms relaxed, at 0 K", "program": "dft", "known_error": "In our tests of r²SCAN on semiconductors and insulators without moments, the bulk modulus was typically 6% from the measured one (167 crystals), and the shear modulus 4%, mostly too high (57)."}, "notes": ["The constants are the independent ones, in Voigt's notation, with x along a and y in the plane of a and b.", "The first three moduli are a polycrystal's, as Hill's means of Reuss's and Voigt's bounds, and they give the sound speeds and the Debye temperature. The hydrostatic bulk modulus is a single crystal's, in the limit of zero pressure. The minimum conductivity is Cahill's estimate of what vibrations alone would carry in the same solid fully disordered, at high temperature, and isn't the crystal's.", "An elastically stable crystal can still have unstable vibrations.", "The values leave out spin–orbit coupling.", "The remaining notes are on the crystal's structure and ground state.", "The gap in r²SCAN is typically 20 to 30% too narrow, by our tests.", "With spin–orbit coupling a gap in r²SCAN is usually too narrow, so it needn't be nearer the real one than the gap without."], "values": {"bulk_modulus_GPa": 17.1, "shear_modulus_GPa": 6.5, "young_modulus_GPa": 17.3, "poisson_ratio": 0.33, "elastically_stable": true, "elastic_constants_GPa": {"C11": 19.6, "C12": 10.9, "C13": 12.5, "C22": 35.1, "C23": 12.2, "C33": 34.5, "C44": 5.8, "C55": 5.6, "C66": 6.4, "C15": 0.6, "C25": 0.5, "C35": -2.5, "C46": 2.5}, "density_g_per_cm3": 6.57, "hydrostatic_bulk_modulus_GPa": 16.4, "bulk_modulus_bounds_GPa": [16.4, 17.8], "shear_modulus_bounds_GPa": [5.9, 7.1], "universal_anisotropy_index": 1.2, "bulk_over_shear_modulus": 2.63, "young_moduli_along_x_y_z_GPa": [13.4, 27.9, 24.1], "linear_compressibilities_along_x_y_z_per_TPa": [36.6, 13.3, 11.0], "longitudinal_sound_speed_km_per_s": 1.98, "transverse_sound_speed_km_per_s": 0.99, "mean_sound_speed_km_per_s": 1.12, "debye_temperature_K": 112, "minimum_lattice_thermal_conductivity_W_per_m_K": 0.25}, "structure": {"cell": {"a": 5.581, "b": 9.807, "c": 6.716, "beta": 97.71}, "sites": [["Tl", "2e", 0.1675, 0.25, 0.0168], ["Tl", "4f", 0.2772, 0.5517, 0.6728], ["B", "2e", 0.6102, 0.25, 0.7393], ["S", "2e", 0.3252, 0.25, 0.5713], ["S", "4f", 0.2497, 0.5881, 0.178]], "relaxed_in": "r²SCAN", "starting_structure": "a measured one from the Crystallography Open Database"}, "ground_state": {"method": "r²SCAN", "program": "dft", "energy_above_hull_meV_per_atom": 0, "magnetic_order": "none"}, "run_times": {"this_property": ["r²SCAN relaxation in a fixed cell for the elastic constants, 9 runs (14 atoms, 60 k-points): from 9 s (2 steps) to 31 s (5 steps) on 16 vCPUs, summing to 2.8 min."]}}